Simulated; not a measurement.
{"property": "XPS core-level shifts at a defect", "host": "β-Ga₂O₃", "formula": "Ga2O3", "space_group": "C2/m", "defect": "F on a site of O next to Ge on a site of Ga", "symbol": "F_O–Ge_Ga(0)", "charge": 0, "series": ["Core-level shifts of F in β-Ga₂O₃", "Core-level shifts of Ge in β-Ga₂O₃", "Core-level shifts of the host's atoms around a guest on a site of O next to Ge on a site of Ga in β-Ga₂O₃"], "method": "Every value is calculated by DFT, and not measured, in the plane-wave PAW program VASP 6.6.1. The cell has 170 sites, on a lattice from r²SCAN in our DFT code, with one mean-value k-point, a cutoff of 410 eV, a finer grid for the density than usual and the PAW files F, Ga_d_GW, Ge_d_GW and O. The start is the lowest state of this charge in an earlier search of many sites, shapes and spins, in r²SCAN and HSE06. Its relaxation is in the meta-GGA r²SCAN, as a closed shell. That state's bonds, charges and core levels are used to choose at most three atoms, within 5.5 Å of the defect. On that structure, r²SCAN, the screened hybrid HSE06 and the GGA PBEsol give each one's binding energy as the difference of two total energies (ΔSCF), without and with a whole core hole. Its electron leaves the cell, the valence electrons relax, and the atoms and the other core electrons are held. The hole has no spin, and there is no spin–orbit coupling. Such an energy holds a constant of the PAW file, so only its shift is given, from a reference in the same supercell. Our own code aligns each cell with the perfect one by its far atoms' core levels, and takes out the potential of a charged defect's images, as Kumagai and Oba's point charges (Phys. Rev. B 89, 195205) in the crystal's calculated static permittivity. Bader charges are from critic2, with the smooth valence density summed in the whole density's basins, so they can differ from all-electron ones. The warm-ups start from neutral atoms' density, which in a charged cell draws a harmless warning from VASP's mixer (BRMIX).", "definitions": "A positive shift is to a higher binding energy. It's that between two peaks of one sample, with one Fermi level, in the limit of few defects. A defect that moves the Fermi level also moves all the peaks together, which isn't counted. A charged defect's own potential is counted, with no screening by free carriers or by a nearby defect of the other sign. The initial-state part is from the Kohn–Sham core level in the ground state, and the screening part is the rest, which is negative where the electrons screen the hole better than at the reference. The final state is the one that an SCF with a closed shell reached, and there are no satellites, widths or intensities. Few atoms lie beside a dilute defect, so a shift doesn't show that its peak could be seen. A small v is a vacancy.", "lab_check": "This method missed its lab check, whose mark was a mean miss of 25%. On 36 shifts of a host's atom with one or two known bonds changed, r²SCAN's mean miss was 0.63 eV, or 56% of the measured shifts' mean size (59% in HSE06 and 52% in PBEsol). Of the 34 that were measured at 0.3 eV or more, it gave 33 the right sign and 1 almost no shift, but it gave the smaller shift of Si–H in silicon the wrong sign. All are lines of O, C, Si, Ge or As, so no metal's line was checked, and none was measured at a lone defect in a bulk crystal. They are of the same bond at a surface, at an interface or in a film, where its strain, screening and charge differ. Our shift was too large in 13 of the 14 where our defect was charged (mostly O–H), and too small in 15 of the 22 where it was neutral. On 6 shifts between two forms of a guest, mostly in heavily doped or implanted samples, r²SCAN's mean miss was 2.55 eV (89%), with every sign right. Most of that miss is from two shifts in SiO₂ between forms of opposite charge, which it made about 2.5 times too large.", "known_error": "In our tests in r²SCAN, a cell about twice as large moved 35 shifts at 16 charged defects by a mean 0.02 eV (1.5% of their mean size) and at most 0.08, and 12 shifts at 6 neutral ones by a mean 0.04 eV (6%) and at most 0.15, at a deep defect in silicon. A cutoff of 600 eV with harder PAW files for the light elements moved 20 shifts by a mean 0.01 eV (0.7%). Like atoms' core levels in the perfect cells differ by up to 0.04 eV, and mostly by under 0.01, so a shift of under 0.1 eV means little. Searching 61 defects again, with three times the random moves, found a lower state at 7 of their 183 stable charges (4%).", "lines": [{"line": "F 1s", "atom": "F1", "which": "the defect's own F", "neighbours_in_r²SCAN": "2 Ga at 1.84 to 1.93 Å and 1 O at 2.38 Å", "Bader_charge_in_r²SCAN_e": -0.8, "against": "the line of F_O(+1) in the same crystal", "shift_eV": {"r²SCAN": -1.33, "HSE06": -1.35, "PBEsol": -1.16}, "agreement_between_methods": "The three methods agree on the sign. They span 0.19 eV, or 15% of their mean size.", "parts_in_r²SCAN_eV": {"initial_state": -1.35, "screening": 0.02}, "alignment_and_images_included_in_r²SCAN_eV": -0.3, "reference_sites_in_r²SCAN": [{"neighbours": "3 Ga at 1.93 to 2.18 Å", "Bader_charge_e": -0.79}]}, {"line": "Ge 2p", "atom": "Ge2", "which": "the defect's own Ge", "neighbours_in_r²SCAN": "3 O at 1.84 to 1.91 Å and 1 Ga at 2.60 Å", "Bader_charge_in_r²SCAN_e": 1.49, "against": "the line of Ge_Ga(+1) in the same crystal", "shift_eV": {"r²SCAN": -1.87, "HSE06": -1.9, "PBEsol": -1.72}, "agreement_between_methods": "The three methods agree on the sign. They span 0.18 eV, or 10% of their mean size.", "parts_in_r²SCAN_eV": {"initial_state": -1.5, "screening": -0.37}, "alignment_and_images_included_in_r²SCAN_eV": -0.29, "reference_sites_in_r²SCAN": [{"neighbours": "4 O at 1.76 to 1.78 Å", "Bader_charge_e": 2.44}]}, {"line": "Ga 2p", "atom": "Ga3", "which": "the Ga whose bonds the defect changes most, or one of several such, which is on or near a site of its own, 1.8 Å from the nearest part of the defect", "neighbours_in_r²SCAN": "1 F at 1.84 Å and 5 O at 1.87 to 2.21 Å", "Bader_charge_in_r²SCAN_e": 2.0, "against": "the line of Ga on the same kind of site in the perfect crystal", "shift_eV": {"r²SCAN": 0.2, "HSE06": 0.19, "PBEsol": 0.18}, "shift_from_the_mean_line_of_all_its_sites_eV": {"r²SCAN": 0.15, "HSE06": 0.15, "PBEsol": 0.12}, "agreement_between_methods": "The three methods agree on the sign. They span 0.02 eV, or 11% of their mean size.", "parts_in_r²SCAN_eV": {"initial_state": 0.18, "screening": 0.02}, "alignment_and_images_included_in_r²SCAN_eV": -0.01, "reference_sites_in_r²SCAN": [{"share": 0.5, "neighbours": "4 O at 1.84 to 1.87 Å", "Bader_charge_e": 1.91, "shift_from_the_mean_eV": 0.04}, {"is_this_atom's": true, "share": 0.5, "neighbours": "6 O at 1.94 to 2.08 Å", "Bader_charge_e": 2.0, "shift_from_the_mean_eV": -0.04}]}], "structure_in_r²SCAN": {"shape": "One F lies 0.69 Å from a 3-fold site of O, with 2 Ga at 1.84 to 1.93 Å and 1 O at 2.38 Å. One Ge lies 0.34 Å from a 4-fold site of Ga, with 3 O at 1.84 to 1.91 Å and 1 Ga at 2.60 Å. Those two atoms are 2.42 Å apart. The site of O that holds F is of kind 2 of 3, which has 3 Ga at 1.84 to 1.94 Å in the perfect crystal. The site of Ga that holds Ge is of kind 1 of 2, which has 4 O at 1.84 to 1.87 Å in the perfect crystal.", "largest_force_eV_per_Å": 0.03, "triplet_above_the_closed_shell_at_this_structure_and_k_point_eV": 2.56, "nearest_and_most_shifted_atoms": {"columns": "atom, x, y and z (Å from the defect's middle), Bader charge (e), and initial-state shift (eV; F 1s, Ga 2p, Ge 2p and O 1s) from its own site in the perfect crystal, or for one of the defect's own atoms from its reference", "rows": ["F1 0.807 0.813 0.392 -0.80 -1.35", "Ge2 -0.807 -0.813 -0.392 +1.49 -1.50", "Ga3 2.610 0.475 0.311 +2.00 +0.18", "O4 -1.229 -1.164 -2.148 -1.30 +0.03", "O5 -2.020 -1.157 1.022 -1.31 -0.07", "O6 0.256 -2.362 -0.065 -1.29 +0.24", "Ga7 -0.692 1.788 -0.321 +1.82 +0.14", "O8 2.254 2.049 1.820 -1.30 -0.25", "O9 -0.218 0.438 2.730 -1.29 +0.04", "O10 2.791 2.000 -0.838 -1.30 +0.09", "O11 0.352 3.365 -0.032 -1.30 -0.19", "O12 2.173 -1.056 1.742 -1.30 +0.03", "Ga13 0.812 1.954 3.000 +1.91 -0.01", "O14 2.671 -1.049 -0.828 -1.30 +0.21", "O15 -3.503 0.429 -0.822 -1.30 +0.00", "Ga16 2.272 3.463 0.364 +1.99 +0.01", "O17 1.136 0.442 -2.780 -1.30 +0.21", "Ga18 2.229 -2.528 0.353 +1.99 +0.20", "O19 4.325 0.440 1.057 -1.31 +0.19", "O20 4.207 3.517 1.045 -1.31 -0.18"]}, "references": {"F_O(+1)": "One F lies on a 3-fold site of O, with 3 Ga at 1.93 to 2.18 Å. The site of O that holds F is of kind 3 of 3, which has 3 Ga at 1.84 to 1.94 Å in the perfect crystal.", "Ge_Ga(+1)": "One Ge lies on a 4-fold site of Ga, with 4 O at 1.76 to 1.78 Å. The site of Ga that holds Ge is of kind 1 of 2, which has 4 O at 1.84 to 1.87 Å in the perfect crystal."}, "primitive_cell_Å": ["0.0000 3.0398 0.0000", "-1.3888 0.0000 5.6410", "6.1283 -1.5199 0.0022"], "supercell_matrix": [[-2, -2, -1], [-4, 1, 0], [1, -1, -2]], "nearest_image_Å": 12.6}, "run_times": ["r²SCAN relaxation in VASP, with core levels and a triplet's single point, 3 runs (170 atoms): 1,491 to 1,823 s each on 16 vCPUs (AMD EPYC, Intel Xeon).", "r²SCAN relaxation of the perfect cell in VASP, with core levels (170 atoms): 1,010 s on 16 vCPUs (AMD EPYC).", "r²SCAN single point in VASP, and its Bader charges in critic2, 4 runs (170 atoms): 459 to 615 s each on 16 vCPUs (AMD EPYC, Intel Xeon).", "r²SCAN single points without a core hole and with each, in VASP, from a semilocal warm-up, 5 runs (170 atoms): 808 to 2,560 s each on 16 vCPUs (AMD EPYC).", "HSE06 single point without a core hole, in VASP, from a semilocal warm-up, 4 runs (170 atoms): 2,408 to 3,047 s each on 16 vCPUs (AMD EPYC, Intel Xeon).", "HSE06 single point with a core hole, in VASP, from a semilocal warm-up, 10 runs (170 atoms): 2,048 to 3,874 s each on 16 vCPUs (AMD EPYC, Intel Xeon).", "PBEsol single points without a core hole and with each, in VASP, from a semilocal warm-up, 5 runs (170 atoms): 577 to 1,599 s each on 16 vCPUs (AMD EPYC).", "PBEsol single point without a core hole, in VASP, from a semilocal warm-up (170 atoms): 371 s on 16 vCPUs (AMD EPYC)."]}